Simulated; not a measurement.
{"formula": "CrSnSe2", "space_group": "P2_1/m", "property": "altermagnetism and spin splitting", "method": {"name": "r²SCAN+rVV10", "program": "dft", "known_error": "Its classing of a given order agreed with a second analysis for all 137 antiferromagnets in our tests, so it is as sure as the calculated order and structure."}, "notes": ["These values belong to the calculated collinear order, which may well not be the real one, and another order would have others.", "In the calculated order, spins are opposed in all of the Cr–Cr pairs at 3.41 Å and in none at 3.57 Å. The real crystal's pattern can be another.", "The values leave out spin–orbit coupling.", "The remaining notes are on the crystal's structure and ground state.", "Without a U, r²SCAN+rVV10 can turn an insulating sulfide or selenide with moments into a metal, as r²SCAN did GaV₄S₈ in our tests, though most such metals had no gap in HSE06 either.", "r²SCAN+rVV10 can give a metal moments that are too large, or that the real one lacks, and can choose the wrong order."], "caution": "The crystal's structure or ground state is in some doubt; see the notes after the results.", "values": {"is_altermagnet": false, "largest_spin_moment_within_a_sphere_μB": 2.75}, "structure": {"cell": {"a": 6.037, "b": 3.571, "c": 8.88, "beta": 102.88}, "sites": [["Cr", "2e", 0.2409, 0.25, 0.0016], ["Sn", "2e", 0.7416, 0.25, 0.4943], ["Se", "2e", 0.639, 0.25, 0.1594], ["Se", "2e", 0.856, 0.25, 0.8289]], "relaxed_in": "r²SCAN+rVV10", "starting_structure": "a calculated one from the Alexandria database"}, "ground_state": {"method": "r²SCAN+rVV10", "program": "dft", "energy_above_hull_meV_per_atom": 75, "magnetic_order": "antiferromagnetic"}, "notes_on_the_results": {"notes": ["It isn't an altermagnet, since a translation takes one spin's atoms to the other's, which makes the two spins' bands the same at every k-point. None of the orders that were searched is one.", "The remaining notes are on the crystal's structure and ground state.", "The crystal's relaxation began in space group P3m1 with 4 atoms in the primitive cell, and didn't keep that symmetry.", "The pattern of the opposed spins is in doubt, since the order that was lowest in rougher runs seems to lack a change of structure by which the ground state gained.", "Against the structure on which the magnetic orders were first compared, the lowest one's relaxation strains the crystal by up to 13.2% and shifts atoms by up to 0.82 Å."]}}